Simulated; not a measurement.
{"formula": "Sr3CeTh2P6", "space_group": "C2/m", "property": "relaxed structure and formation energy", "method": {"name": "r²SCAN+rVV10", "program": "our DFT code", "known_error": "On compounds with a large volume per atom in our tests, it missed measured formation enthalpies by 0.06 eV per atom and volumes by 1.7% on average. Its competing phases and elements may have used any of our builds. Put on one zero, their energies agreed within 0.13 meV per atom in nine of ten, but about one magnetic run in fifty ended in another state."}, "notes": ["A learned potential took the relaxation's first steps, and DFT finished it. No distortion of lower symmetry was looked for, except any that an order of spins or orbitals brings, so the crystal may be unstable against one.", "The values with spin–orbit coupling rest on a further run, with no atom moved. All the others leave it out. In our tests on ThN and ThTe, the coupling raised the formation energy by 0.01 eV per atom in our DFT code, but by 0.06 and 0.03 in VASP.", "The hull is built from a list of measured and predicted phases of these elements, in the same method. Most of those were relaxed by a learned potential and then loosely by DFT, which in a few left the potential's cell as it was.", "In our tests the cohesive energies of Th to Cm missed by up to 1 eV per atom.", "A label such as Sr1 counts that element's sites, in the structure's order.", "Our list of phases has no other structure of this formula, so none was compared.", "r²SCAN leaves the 4f electron of trivalent Ce at the Fermi level, which can make an insulator a metal. A partly filled 4f shell has several states in r²SCAN, and a calculation can end in one that is up to 0.1 eV per atom above the lowest.", "Thorium has no stable isotope, so this crystal is radioactive."], "caution": "Some of these results are doubtful; see the notes after them.", "values": {"formation_energy_eV_per_atom": -1.584, "energy_above_hull_meV_per_atom": 1, "cohesive_energy_eV_per_atom": 5.26, "band_gap_eV": 0.79, "gap_is_direct": false, "least_direct_gap_eV": 0.86, "density_g_per_cm3": 5.37, "volume_Å3_per_atom": 27.14, "magnetic_order": "none", "formation_energy_with_spin_orbit_eV_per_atom": -1.587, "band_gap_with_spin_orbit_eV": 0.74, "least_direct_gap_with_spin_orbit_eV": 0.76, "dimensions_of_bonding": 3, "is_polar": false, "nearest_neighbours_Å": {"Ce–P": 2.88, "Th–P": 2.91, "Sr–P": 3.11}, "neighbours": {"Sr1": "6 P (4 at 3.11 and 2 at 3.14 Å) [SrP₆ octahedron, angles 85 to 95°]", "Sr2": "6 P (4 at 3.11 and 2 at 3.14 Å) [SrP₆ octahedron, angles 85 to 95°]", "Ce": "6 P at 2.88 Å [CeP₆ octahedron, angles 87 to 93°]", "Th": "6 P at 2.91 Å [ThP₆ octahedron, angles 85 to 94°]", "P1": "1 Ce at 2.88 Å, 2 Th at 2.91 Å and 3 Sr (2 at 3.11 and 1 at 3.14 Å)", "P2": "1 Ce at 2.88 Å, 2 Th at 2.91 Å and 3 Sr (2 at 3.11 and 1 at 3.14 Å)"}, "lowest_mixture_of_other_formulas": [{"formula": "SrThP2", "space_group": "R-3m", "share_of_atoms": 0.667, "formation_energy_eV_per_atom": -1.625, "structure_is_from": "Alexandria"}, {"formula": "SrCeP2", "space_group": "R-3m", "share_of_atoms": 0.333, "formation_energy_eV_per_atom": -1.504, "structure_is_from": "Alexandria"}], "energy_above_that_mixture_meV_per_atom": 1}, "structure": {"cell": {"a": 7.339, "b": 12.713, "c": 7.398, "beta": 109.31}, "sites": [["Sr", "2a", 0, 0, 0], ["Sr", "4g", 0, 0.3332, 0], ["Ce", "2d", 0, 0.5, 0.5], ["Th", "4h", 0, 0.1666, 0.5], ["P", "4i", 0.2448, 0, 0.723], ["P", "8j", 0.2393, 0.3352, 0.7235]], "relaxed_in": "r²SCAN+rVV10", "before_relaxation": {"source": "a calculated one from the Alexandria database", "space_group": "C2/m", "cell": {"a": 7.364, "b": 12.751, "c": 7.419, "beta": 109.32}, "sites": [["Sr", "2a", 0, 0, 0], ["Sr", "4g", 0, 0.3332, 0], ["Ce", "2d", 0, 0.5, 0.5], ["Th", "4h", 0, 0.1666, 0.5], ["P", "4i", 0.2438, 0, 0.7218], ["P", "8j", 0.239, 0.3349, 0.7219]]}}, "notes_on_the_results": {"notes": ["Through its 6 P, each Sr shares edges with 6 Sr, 2 Ce and 4 Th, and corners with 2 Ce and 4 Th. Through its 6 P, Ce shares edges with 6 Sr and 6 Th, and corners with 6 Sr. Through its 6 P, Th shares edges with 6 Sr, 3 Ce and 3 Th, and corners with 6 Sr.", "The formation energy is relative to fcc Sr (ferromagnetic in r²SCAN+rVV10, unlike the real metal; the moments lower that metal by about 8 meV per Sr atom), fcc Ce, fcc Th and black P (measured enthalpies usually start from red P or else from white P, which lies higher).", "No moments survive from a start with parallel spins.", "The band gap is indirect, from Γ to a point near k = (0.66, 0, −0.35). The least direct gap lies at Γ. Here k is in the reciprocal axes of the conventional cell.", "At its size, the gap in r²SCAN+rVV10 is typically 20 to 40% too narrow, by our tests, and can be under half the real one.", "Its Ce comes out tetravalent, with no moment, which is doubtful in a compound without N, O, F or Cl: in our tests Ce was trivalent in all 30 such compounds that had a gap and a measured structure, though most of their formulas ask for that. So the real crystal, if it exists, may have moments on Ce, and then a narrower gap or none, whatever the method's usual error."]}, "run_times": {"relaxation_and_ground_state": ["The learned potential PET-MAD, first guess at the structure, which DFT may not use (12 atoms): 12 s on 4 vCPUs (AMD EPYC).", "Our DFT code, r²SCAN+rVV10 single point, 2 runs (12 atoms): 7 s (36 k-points) and 8 s (30 k-points, spin-polarised) on 4 vCPUs (AMD EPYC).", "Our DFT code, r²SCAN+rVV10 single point, 2 runs (12 atoms): 9 s (192 k-points) and 13 s (5×5×5 k-mesh) on 16 vCPUs (Intel Xeon).", "Our DFT code, r²SCAN+rVV10 relaxation (12 atoms, 63 k-points, 4 steps): 12 s on 16 vCPUs (Intel Xeon).", "Our DFT code, r²SCAN+rVV10 single point with band energies, 3 runs (12 atoms, 80 k-points): from 8 s (bands at 25 k-points) to 17 s (bands at 130 k-points) on 16 vCPUs (Intel Xeon), summing to 33 s.", "Our DFT code, r²SCAN+rVV10+SOC single point with band energies (12 atoms, 36 k-points, bands at 11 k-points): 16 s on 16 vCPUs (Intel Xeon).", "Together these used 24 vCPU-minutes."]}}